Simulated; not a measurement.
{"formula": "SnF3", "space_group": "P-1", "property": "Mössbauer parameters", "of": {"nucleus": "119Sn"}, "method": {"name": "r²SCAN+rVV10", "program": "dft", "known_error": "In our tests its isomer shifts missed 27 measured ones by 0.12 mm/s on average, and its splittings were typically a quarter off, and too large for tin(II)."}, "notes": ["The parameters are for atoms at rest. Velocities are for the γ ray of 23.87 keV. The splitting has the sign of eQVzz, for the excited level's tabulated quadrupole moment Q of −132 mb (Stone, IAEA, INDC(NDS)-0833, 2021). A site's number counts its element's sites in the structure's order.", "The isomer shift is against CaSnO₃ or SnO₂, from the density at the nucleus by a straight line that is fitted to the measured shifts of 27 sites. How well it ranks similar crystals hasn't been tested.", "Spin–orbit coupling is left out, which can move the gradients at and beside Sn. In our tests it moved some heavy elements' by next to nothing, and Bi's in Bi₂Se₃ by over half.", "The remaining notes are on the crystal's structure and ground state.", "The gap of a halide in r²SCAN+rVV10 is typically 25 to 35% too narrow, by our tests."], "caution": "The crystal's structure or ground state is in some doubt; see the notes after the results.", "structure": {"cell": {"a": 4.019, "b": 7.728, "c": 8.423, "alpha": 69.45, "beta": 75.17, "gamma": 75.67}, "sites": [["Sn", "2i", 0.0587, 0.2617, 0.2393], ["Sn", "2i", 0.2528, 0.7458, 0.257], ["F", "2i", 0.1015, 0.824, 0.4658], ["F", "2i", 0.3961, 0.6859, 1.042], ["F", "2i", 0.19, 0.0167, 0.1317], ["F", "2i", 0.3128, 0.4811, 0.3825], ["F", "2i", 0.2456, 0.2517, 0.7485], ["F", "2i", 0.5417, 0.1297, 0.3105]], "relaxed_in": "r²SCAN+rVV10", "starting_structure": "a calculated one from the Materials Project"}, "values": {"sites": {"Sn1": {"isomer_shift_mm_per_s": 3.8, "quadrupole_splitting_mm_per_s": 1.62, "Vzz_1e21_V_per_m2": -19.2, "asymmetry": 0.31, "Vzz_axis": "at 17° to its shortest bond (to F)"}, "Sn2": {"isomer_shift_mm_per_s": -0.26, "quadrupole_splitting_mm_per_s": -1.27, "Vzz_1e21_V_per_m2": 15.2, "asymmetry": 0.18, "Vzz_axis": "along a (towards a neighbouring F)"}}, "mean_isomer_shift_mm_per_s": 1.77}, "ground_state": {"method": "r²SCAN+rVV10", "program": "dft", "energy_above_hull_meV_per_atom": 39, "magnetic_order": "none"}, "notes_on_the_results": {"notes": ["By Löwdin's projections, Sn1's valence shell holds 1.81 s and 1.01 p electrons, of which the p orbital along the axis of Vzz holds 0.42 electrons, and the two across it 0.30 each on average; Sn2's valence shell holds 0.72 s and 1.21 p electrons, of which the p orbital along the axis of Vzz holds 0.39 electrons, and the two across it 0.41 each on average. These counts move charge from anions to cations, so they compare only between sites with like neighbours, and to about 0.03 electron. In our tests an imbalance of under 0.2 electron followed the gradient poorly. In a few test crystals an s electron was worth about +3.6 mm/s of shift, and a p electron −0.4.", "The remaining notes are on the crystal's structure and ground state.", "The crystal's relaxation moved far from the starting structure.", "The crystal lies 39 meV per atom above another structure of this formula, one built by analogy with a form of SnGeF₆, in space group C2/c."]}, "run_times": {"this_property": ["r²SCAN+rVV10 single point with electric field gradients (16 atoms, 160 k-points): 18 s on 16 vCPUs (Intel Xeon).", "r²SCAN+rVV10 single point (16 atoms, 160 k-points): 30 s on 16 vCPUs (Intel Xeon).", "Together these used 13 vCPU-minutes."]}}